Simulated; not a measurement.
{"formula": "K2RuCl6", "space_group": "C2/m", "property": "effective masses", "method": {"name": "r²SCAN+rVV10 without spin–orbit coupling or phonons, as the bare bands' conductivity masses, averaged over each edge's carriers at 300 K", "program": "The DFT code and BoltzTraP2 26.3.1", "known_error": "We have no test on magnets or on bands as narrow as its electrons' and holes', whose masses depend strongly on the functional, and whose real carriers often hop as small polarons."}, "notes": ["A carrier's mass is the harmonic mean over directions.", "The distance to the next band is the least at one k-point, among the states within 0.1 eV of the edge.", "The moments are held in their order, which a real crystal may have lost at 300 K. Another order, even of nearly the same energy, can halve or double a heavy mass.", "Values are capped at 50 mₑ. A heavier mass is only rough, and the interpolation's noise can make it far too light.", "The remaining notes are on the crystal's structure and ground state.", "Without a U, the gap in r²SCAN+rVV10 of a compound with moments on an open d shell can be several times too narrow.", "r²SCAN+rVV10 can choose the wrong magnetic order, or give one to a crystal that really has none."], "caution": "Some of these results are doubtful; see the notes after them.", "structure": {"cell": {"a": 11.552, "b": 6.974, "c": 11.492, "beta": 104.25}, "sites": [["K", "4i", 0.1192, 0, 0.3707], ["K", "4i", 0.3785, 0, 0.1277], ["Ru", "4i", 0.2512, 0, 0.7492], ["Cl", "4i", 0.1099, 0, 0.8598], ["Cl", "4i", 0.3929, 0, 0.6398], ["Cl", "8j", 0.1411, 0.2623, 0.1239], ["Cl", "8j", 0.1429, 0.2375, 0.623]], "relaxed_in": "r²SCAN+rVV10", "starting_structure": "a calculated one from the Materials Project"}, "values": {"electron_mass_mₑ": 21, "electron_masses_by_direction_mₑ": {"at 8° from c": 15, "along b": 22, "at 8° from the normal to the bc plane": 33}, "electron_density_of_states_mass_mₑ": 13, "effective_density_of_conduction_states_at_300_K_per_cm3": 1.1e+21, "distance_to_the_next_conduction_band_of_its_spin_eV": 0.0, "hole_mass_mₑ": 5.5, "hole_masses_by_direction_mₑ": {"along b": 1.9, "at 12° from [101]": "over 50", "at 12° from [10−1]": "over 50"}, "hole_density_of_states_mass_mₑ": 7.1, "effective_density_of_valence_states_at_300_K_per_cm3": 4.8e+20, "distance_to_the_next_valence_band_of_its_spin_eV": 0.09}, "ground_state": {"method": "r²SCAN+rVV10", "program": "dft", "energy_above_hull_meV_per_atom": 0, "magnetic_order": "antiferromagnetic"}, "notes_on_the_results": {"notes": ["Holes: 1.85 mₑ along b, 810 at 12° from [101] and 4800 at 12° from [10−1], with a harmonic mean of 5.53. Their density-of-states mass, with all bands and valleys, is 7.14 mₑ. At the edge's own wavevector, the next band of its spin lies 0.11 eV lower. Among the states within 0.1 eV of the edge, that vertical distance falls to about 0.09 eV.", "The gap of these bands, 0.38 eV, is well under HSE06's, 1.79, so their edges may be other states than the real ones, or have other shapes.", "The magnetic cell is twice as large as the crystal's primitive cell. That folds the bands, so the next band can be the same one, brought from another wavevector.", "The remaining notes are on the crystal's structure and ground state.", "The crystal's relaxation began in space group Fm-3m with 9 atoms in the primitive cell, and didn't keep that symmetry.", "The ground state leaves out spin–orbit coupling, which is strong on Ru, and can change or remove the moments, and with them the order and any gap."]}, "run_times": {"this_property": ["r²SCAN+rVV10 single point with band energies, 7 runs (36 atoms, 64 k-points, spin-polarised): from 51 s (bands at 1 k-point) to 3.8 min (bands at 124 k-points) on 16 vCPUs (AMD EPYC), summing to 17 min.", "BoltzTraP2, band interpolation and Boltzmann transport (36 atoms, 12 bands, 111 irreducible k-points): 3 s on 4 vCPUs (AMD EPYC).", "Together these used 4.6 vCPU-hours."]}}